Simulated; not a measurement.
{"formula": "MgS", "space_group": "R3m", "property": "point defect", "of": {"defect": "Cl on S's site", "site": ["S", "3a", 0, 0, 0.5282]}, "method": {"name": "HSE06 supercell at one k-point, with the atoms held where r²SCAN left them after a search in PBEsol, and corrected for its size", "program": "VASP 6.6.1, with our DFT code for the band gap and the permittivities, and pydefect 0.10.1 for the correction"}, "notes": ["Only the nearest neighbours are listed, so longer bonds may be left out.", "The remaining notes are on the crystal's structure and ground state.", "The gap in r²SCAN is typically 20 to 30% too narrow, by our tests."], "caution": "Some of these results are doubtful; see the notes after them.", "values": {"host_band_gap_eV": 4.53, "stable_charges": [1, 0], "further_charges_may_be_stable": true, "transition_levels": [{"charges": "+1/0", "above_valence_band_eV": null, "below_conduction_band_eV": null}]}, "structure": {"cell": {"a": 4.019, "c": 29.198}, "sites": [["Mg", "3a", 0, 0, 0], ["Mg", "3a", 0, 0, 0.2217], ["Mg", "3a", 0, 0, 0.4442], ["S", "3a", 0, 0, 0.084], ["S", "3a", 0, 0, 0.306], ["S", "3a", 0, 0, 0.5282]], "relaxed_in": "r²SCAN", "starting_structure": "a calculated one from the Alexandria database"}, "ground_state": {"method": "r²SCAN", "program": "our DFT code", "energy_above_hull_meV_per_atom": 26, "magnetic_order": "none"}, "notes_on_the_results": {"notes": ["Charges from +1 to −1 were calculated, in a supercell of 48 atoms whose images lie 10.6 Å apart. There, at one mean-value k-point, away from Γ, VASP relaxed 13 defect structures with PBEsol, and then, with r²SCAN, the best at each charge that the defect held. A relaxation stops, often at its first step in the second functional, once it is predicted to gain under 4 meV more in the first or 8 meV in the second, and that gain is counted. One that runs out of steps may have up to 50 meV left. The size correction (after Kumagai and Oba) uses a static permittivity of 6.2 to 6.5 by axis. Of three sites it is on the one that is lowest at a charge of +1, by 0.02 and 0.04 eV in PBEsol. Its other charges were started only there, and on another site its levels may differ.", "VASP then ran HSE06 on three of the defect's structures and on the perfect cell, with the atoms held. Those are the states that were stable in r²SCAN or might become so, and the hybrid hasn't tested any other charge. The valence-band top is the perfect cell's highest level, moved by r²SCAN's step from its k-point to the true top, and the gap of 4.5 eV is HSE06's by our DFT code.", "A carrier that is widely spread in r²SCAN isn't shown to be localised in the hybrid. In so small a cell its exchange with itself and the size correction then make its level too deep, so that isn't settled.", "A charge of −1 isn't counted, since its last carriers may belong to the host, and stay near the defect only in so small a cell. But it may be a real state of the defect.", "As the Fermi level rises through the gap, the defect's charge seems to go from +1 to 0, then −1. (+1/0) isn't settled, and came out 4.41 eV above the valence-band top and 0.12 eV below the conduction-band bottom. (0/−1) isn't settled, and came out 4.42 eV above the valence-band top and 0.12 eV below the conduction-band bottom.", "Counting from the valence-band top, the study from r²SCAN's energies, in the same gap, has (+1/0) not settled; (0/−1) not settled. Not all of that study's levels are settled.", "At a charge of +1, it has 4 Mg at 2.63 Å, where S had 4 Mg at 2.45 Å. At a charge of 0, with one unpaired electron and 79% of the atoms' spin on two Mg, one Cl and four S, it has 4 Mg at 2.50 to 2.73 Å, where S had 4 Mg at 2.45 Å, and lies 0.4 Å off the site. At a charge of −1, it has 4 Mg at 2.43 to 2.90 Å, where S had 4 Mg at 2.45 Å, and lies 0.7 Å off the site.", "At a charge of 0 the structure wasn't relaxed in the hybrid, and may spread the electron too far in so polar a crystal, so its level may be deeper.", "HSE06 often makes so wide a gap too narrow, by a few tenths of an eV or, in the widest, by over 2 eV, so levels may lie further from one edge or both than is given, and one just inside the true gap may be missed.", "The remaining notes are on the crystal's structure and ground state.", "The crystal lies 26 meV per atom above another structure of this formula, a measured one (COD 9008672) in space group Fm-3m."], "on_the_method": {"known_error": "Twenty donors' levels were 0.13 eV from measured ones on average, but the eight deeper than 0.1 eV were 0.3 off and the worst 1.2."}}, "run_times": {"this_property": ["Our DFT code, r²SCAN single point (6 atoms, 100 k-points): 4 s on 4 vCPUs (AMD EPYC).", "Our DFT code, HSE06 single point with band energies (6 atoms, 49 k-points, bands at 1 k-point): 17 s on 16 vCPUs (AMD EPYC).", "Our DFT code, r²SCAN single point with band energies (6 atoms, 147 k-points, bands at 4 k-points): 5 s on 4 vCPUs (AMD EPYC).", "Our DFT code, r²SCAN DFPT Γ-point phonons, permittivity and Born charges with their ground state (6 atoms, 100 k-points, further k-points of its own for the field's response): 11 s on 16 vCPUs (AMD EPYC).", "pydefect, finite-size charge corrections, 17 runs: 2 s each on 4 vCPUs, summing to 34 s.", "Its runs, timed or not, include those on the perfect crystal, and the semilocal search for the defect's structures."]}}